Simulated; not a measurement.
{"formula": "CoIr3Si2", "space_group": "Pmc2_1", "property": "altermagnetism and spin splitting", "method": {"name": "r²SCAN", "program": "dft", "known_error": "Its classing of a given order agreed with a second analysis for all 137 antiferromagnets in our tests, so it is as sure as the calculated order and structure."}, "notes": ["The values leave out spin–orbit coupling.", "The remaining notes are on the crystal's structure and ground state.", "r²SCAN puts the magnetic metals Cr, Fe and Co too low in energy beside many of their compounds, so one that has been made can seem unstable, most of all where that element is among its competing phases.", "r²SCAN can give a metal moments that are too large, or that the real one lacks, and can choose the wrong order."], "structure": {"cell": {"a": 3.942, "b": 7.45, "c": 5.306}, "sites": [["Co", "2a", 0, 0.0398, 0], ["Ir", "2a", 0, 0.3158, 0.3641], ["Ir", "2b", 0.5, 0.1728, 0.6952], ["Ir", "2b", 0.5, 0.4487, 0.0502], ["Si", "2a", 0, 0.345, 0.8215], ["Si", "2b", 0.5, 0.1418, 0.2444]], "relaxed_in": "r²SCAN", "starting_structure": "a calculated one from the Alexandria database"}, "values": {"is_altermagnet": false, "largest_spin_moment_within_a_sphere_μB": 1.55, "best_other_order_less_best_altermagnet_meV_per_magnetic_atom": -105}, "ground_state": {"method": "r²SCAN", "program": "dft", "energy_above_hull_meV_per_atom": 108, "magnetic_order": "antiferromagnetic"}, "notes_on_the_results": {"notes": ["In the calculated order, spins are parallel out to 6.61 Å, and opposed in all of the Co–Co pairs at 7.35 Å and in all at 7.45 Å. The real crystal's pattern can be another.", "It isn't an altermagnet, since a translation takes one spin's atoms to the other's, which makes the two spins' bands the same at every k-point. Of the orders that were searched, the best altermagnet lies 105 meV per Co higher. That compares the best order of each sort on the structure and k-points of the search's rougher runs, and so leaves out what each gains by relaxing."]}}